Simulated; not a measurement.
{"series": "XPS lines: The electrode's outermost Ru site at interface 1, in a stack of amorphous SiO₂ between Ru(0001) electrodes with 1.1 more O per nm², by what takes it", "what_changes": "what takes it. The atom with the hole differs too, as each member says", "about": "These values are gathered from the members' own records, and the series may have further members that aren't given here. A pair of members is compared in the methods that have both. The methods disagree on it if two put it in opposite orders, each by more than any stated margin, and it's otherwise too close to tell if one is within that margin. Signs are counted likewise. A percentage is null where the mean size is within the margin. Agreement between methods doesn't show that they're right.", "quantities": [{"quantity": "the change that the defect makes in an atom's O 1s binding energy, in eV", "methods_and_checks": ["XPS binding energies by ΔSCF in VASP 6.6.1, with plane waves to 420 eV and PAW potentials, in the meta-GGA r²SCAN, the meta-GGA LAK and the GGA PBEsol, each self-consistent. A binding energy is the total energy with one core electron taken from one atom, less the ground state's, with the atoms held. The valence electrons relax about the hole. The hole is spherical and has no spin, and the other core electrons are frozen, so there are no multiplets, spin–orbit splittings, satellites or widths. The structures were relaxed beforehand in our DFT code's r²SCAN. The runs have the one k-point (¼, ¼, 0), 0.2 eV of Gaussian smearing and no spin. The electron goes to the Fermi level, so the cell stays neutral. The hole's periodic images are removed by this study's own model of a Gaussian charge between grounded plates, with the oxide's calculated optical permittivity. The metal's electrons screen the hole, partly on its own atom, whose gain is counted in the bands within about 1 eV of the Fermi level. Holes are made only in the metal and within about 5.5 Å of it, since in so small a cell a further one and its images can pull the oxide's conduction band down to the Fermi level. The defect has the lowest form that a search found near its site, from starts that were built by rule or proposed by learned potentials. It's named as it was built, and its bonds show what it became. Only a few of the added and near atoms have a hole. Most near ones were picked for a bond to an added atom or for the largest change of their potential in our DFT code, so they aren't typical. The Fermi level sets its charge. Its own images are removed by that model too, with the static permittivity and a charge that is fitted to the far atoms' levels. Each binding energy is calculated as a difference from the same line in a gas, and put on an absolute scale by the measured O 1s at 539.9 eV in H₂O (as given in Huang, J. Chem. Theory Comput., 20, 7990, 2024). A shift uses no measured value. Against measurements, this study's HSE06 values (r²SCAN's at metals) were off on average by 0.32 eV (28.4%) in 55 shifts of atoms at interfaces or defects (with the right sign in 50 of the 51 of 0.3 eV or more), 0.33 eV (12.1%) in 16 shifts between layers (with the right sign in 16 of the 16 of 0.3 eV or more) and 0.42 eV (42% of a typical shift of 1 eV) in 38 lines counted from another element's or from a metal's Fermi level. Our marks are 25% with nine right signs in ten for each of the first two groups, and 0.5 eV for the third. By those, the first misses. Without GeO₂'s values, whose miss led us to change Ge's PAW file, the first group was 0.29 eV (26.6%) off, and the first misses. 49 more measured values have no calculated one. A measured peak's assignment to a bonding is itself often inferred, and some were measured on another shell, as Ga's and Ge's 3d. Of the shifts in the first two groups, O's 12 were 0.50 eV (32.1%) off. As a test of the frozen core, HSE06's shifts between gas molecules were set against all-electron ΔSCF in PySCF: O 1s was, on average over 15 shifts, 0.02 eV (1%) off. Each value is one atom's, in one small model, and atoms of one bonding differ by a few tenths of an eV in a glass. The core is frozen but for the hole."], "members": [{"member": "Al in place of Ru (built at Ru74), in the electrode's outer plane at interface 1: O165, bonded to the added Al, with bonds to one Al, one Ru and one Si", "r²SCAN": 0.38, "LAK": 0.41, "PBEsol": 0.3}, {"member": "Si in place of Ru (built at Ru74), in the electrode's outer plane at interface 1: O165, 3.2 Å from the defect's centre, with bonds to one Ru and one Si", "r²SCAN": -0.98, "LAK": -0.95, "PBEsol": -0.99}], "agreement": {"margin": 0.1, "all methods": {"on_each_member's_sign": {"agree": 2, "disagree": 0}, "on_each_pair's_order": {"agree": 1, "disagree": 0}}, "LAK against r²SCAN": {"on_each_member's_sign": {"agree": 2, "disagree": 0}, "on_each_pair's_order": {"agree": 1, "disagree": 0}, "mean_difference": 0.03, "mean_absolute_difference_as_percent_of_the_mean_size": 4.4, "mean_absolute_difference_in_changes_between_members_as_percent_of_their_mean_size": 0.0}, "PBEsol against r²SCAN": {"on_each_member's_sign": {"agree": 2, "disagree": 0}, "on_each_pair's_order": {"agree": 1, "disagree": 0}, "mean_difference": -0.045, "mean_absolute_difference_as_percent_of_the_mean_size": 6.6, "mean_absolute_difference_in_changes_between_members_as_percent_of_their_mean_size": 5.1}}}, {"quantity": "the change that the defect makes in an atom's Ru 3d binding energy, in eV", "methods_and_checks": ["XPS binding energies by ΔSCF in VASP 6.6.1, with plane waves to 420 eV and PAW potentials, in the meta-GGA r²SCAN, the meta-GGA LAK and the GGA PBEsol, each self-consistent. A binding energy is the total energy with one core electron taken from one atom, less the ground state's, with the atoms held. The valence electrons relax about the hole. The hole is spherical and has no spin, and the other core electrons are frozen, so there are no multiplets, spin–orbit splittings, satellites or widths. The structures were relaxed beforehand in our DFT code's r²SCAN. The runs have the one k-point (¼, ¼, 0), 0.2 eV of Gaussian smearing and no spin. The electron goes to the Fermi level, so the cell stays neutral. The hole's periodic images are removed by this study's own model of a Gaussian charge between grounded plates, with the oxide's calculated optical permittivity. The metal's electrons screen the hole, partly on its own atom, whose gain is counted in the bands within about 1 eV of the Fermi level. Holes are made only in the metal and within about 5.5 Å of it, since in so small a cell a further one and its images can pull the oxide's conduction band down to the Fermi level. The defect has the lowest form that a search found near its site, from starts that were built by rule or proposed by learned potentials. It's named as it was built, and its bonds show what it became. Only a few of the added and near atoms have a hole. Most near ones were picked for a bond to an added atom or for the largest change of their potential in our DFT code, so they aren't typical. The Fermi level sets its charge. Its own images are removed by that model too, with the static permittivity and a charge that is fitted to the far atoms' levels. Each binding energy is calculated as a difference from the same line in a gas. A shift uses no measured value. Against measurements, this study's HSE06 values (r²SCAN's at metals) were off on average by 0.32 eV (28.4%) in 55 shifts of atoms at interfaces or defects (with the right sign in 50 of the 51 of 0.3 eV or more), 0.33 eV (12.1%) in 16 shifts between layers (with the right sign in 16 of the 16 of 0.3 eV or more) and 0.42 eV (42% of a typical shift of 1 eV) in 38 lines counted from another element's or from a metal's Fermi level. Our marks are 25% with nine right signs in ten for each of the first two groups, and 0.5 eV for the third. By those, the first misses. Without GeO₂'s values, whose miss led us to change Ge's PAW file, the first group was 0.29 eV (26.6%) off, and the first misses. 49 more measured values have no calculated one. A measured peak's assignment to a bonding is itself often inferred, and some were measured on another shell, as Ga's and Ge's 3d. As a test of the frozen core, HSE06's shifts between gas molecules were set against all-electron ΔSCF in PySCF: Ru 3d was, in one shift, 0.19 eV (3%) too large. Each value is one atom's, in one small model, and atoms of one bonding differ by a few tenths of an eV in a glass. The core is frozen but for the hole."], "members": [{"member": "Al in place of Ru (built at Ru74), in the electrode's outer plane at interface 1: Ru57, bonded to the added Al, with bonds to eleven Ru and one Al", "r²SCAN": -0.29, "LAK": -0.29, "PBEsol": -0.29}, {"member": "Si in place of Ru (built at Ru74), in the electrode's outer plane at interface 1: Ru60, bonded to the added Si, with bonds to eleven Ru and one Si", "r²SCAN": -0.22, "LAK": -0.22, "PBEsol": -0.22}], "agreement": {"margin": 0.1, "all methods": {"on_each_member's_sign": {"agree": 2, "disagree": 0}, "on_each_pair's_order": {"agree": 0, "disagree": 0, "too_close_to_tell": 1}}, "LAK against r²SCAN": {"on_each_member's_sign": {"agree": 2, "disagree": 0}, "on_each_pair's_order": {"agree": 0, "disagree": 0, "too_close_to_tell": 1}, "mean_difference": 0.0, "mean_absolute_difference_as_percent_of_the_mean_size": 0.0, "mean_absolute_difference_in_changes_between_members_as_percent_of_their_mean_size": null}, "PBEsol against r²SCAN": {"on_each_member's_sign": {"agree": 2, "disagree": 0}, "on_each_pair's_order": {"agree": 0, "disagree": 0, "too_close_to_tell": 1}, "mean_difference": 0.0, "mean_absolute_difference_as_percent_of_the_mean_size": 0.0, "mean_absolute_difference_in_changes_between_members_as_percent_of_their_mean_size": null}}}]}